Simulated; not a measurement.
{"formula": "Na2RhCuH6", "space_group": "P-3m1", "property": "band gap", "method": {"name": "HSE06, without phonons or spin–orbit coupling, but for the values that name the coupling", "program": "dft", "known_error": "In our tests on 13 compounds of Ru, Rh or Os without moments, to which it gave under 2.3 eV, HSE06's gap was always wider than the measured one, by 0.35 eV on average."}, "values": {"band_gap_eV": 1.75, "gap_type": "indirect", "valence_top_at": "A", "conduction_bottom_at": "L", "least_direct_gap_eV": 2.0, "least_direct_gap_at": "L", "band_gap_with_spin_orbit_eV": 1.7}, "structure": {"cell": {"a": 5.121, "c": 4.906}, "sites": [["Na", "2d", "1/3", "2/3", 0.1799], ["Rh", "1a", 0, 0, 0], ["Cu", "1b", 0, 0, 0.5], ["H", "6i", 0.1468, 0.8532, 0.7852]], "relaxed_in": "r²SCAN", "starting_structure": "a calculated one from the Alexandria database"}, "ground_state": {"method": "r²SCAN", "program": "dft", "energy_above_hull_meV_per_atom": 23, "band_gap_eV": 0.83, "magnetic_order": "none"}, "notes_on_the_results": {"notes": ["The gap with spin–orbit coupling is HSE06's, less the 0.05 eV that the coupling takes from the gap in r²SCAN on this structure."]}, "run_times": {"this_property": ["HSE06 single point with band energies (10 atoms, 144 k-points, bands at 1 k-point): 13 s on 16 vCPUs (Intel Xeon).", "r²SCAN+SOC single point with band energies (10 atoms, 144 k-points, with a search for the band edges over many further k-points): 6 s on 16 vCPUs (Intel Xeon).", "Together these used 5.1 vCPU-minutes.", "Of these, the runs added for a study of the band edges with spin–orbit coupling (methods run: r²SCAN+SOC) used 96 vCPU-seconds.", "A calculation may also rest on runs that weren't added for it."]}}